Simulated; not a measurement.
{"formula": "Ti2Ni2AlBi", "space_group": "I-42d", "property": "band gap", "method": {"name": "HSE06, without phonons or spin–orbit coupling, but for the values that name the coupling", "program": "dft", "known_error": "In our tests on eight compounds of Cr, Fe, Co or Ni without moments, HSE06's gap was always wider than the measured one, by 0.5 to 2.3 eV, about as much as it lay above plain r²SCAN's."}, "notes": ["The change that spin–orbit coupling makes to the gap is from HSE06 made self-consistent with it."], "values": {"band_gap_eV": 0.66, "gap_type": "direct", "valence_top_at": "Γ", "conduction_bottom_at": "Γ", "least_direct_gap_eV": 0.66, "band_gap_with_spin_orbit_eV": 0.66, "least_direct_gap_with_spin_orbit_eV": 0.66}, "structure": {"cell": {"a": 5.872, "c": 11.739}, "sites": [["Ti", "8c", 0, 0, 0.2409], ["Ni", "8d", 0.2318, 0.25, 0.125], ["Al", "4a", 0, 0, 0], ["Bi", "4b", 0, 0, 0.5]], "relaxed_in": "r²SCAN", "starting_structure": "a calculated one from the Open Quantum Materials Database"}, "ground_state": {"method": "r²SCAN", "program": "dft", "energy_above_hull_meV_per_atom": 49, "band_gap_eV": 0.6, "band_gap_with_spin_orbit_eV": 0.59, "magnetic_order": "none"}, "notes_on_the_results": {"notes": ["The coupling changes the ground state's gap by at most a third, and on average narrows its direct gaps by under a third of the least one, so the bands are taken not to be inverted by it."]}, "run_times": {"this_property": ["HSE06 single point with band energies (12 atoms, 75 k-points, bands at 6 k-points): 35 s on 16 vCPUs (AMD EPYC).", "HSE06+SOC single point with band energies (12 atoms, 75 k-points, bands at 1 k-point): 1.7 min on 32 vCPUs (AMD EPYC).", "Together these used 64 vCPU-minutes."]}}